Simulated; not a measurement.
{"formula": "Rb2KAlF6", "space_group": "Fm-3m", "property": "band gap", "method": {"name": "HSE06, without phonons or spin–orbit coupling, but for the values that name the coupling", "program": "dft"}, "values": {"band_gap_eV": 8.91, "gap_type": "direct", "valence_top_at": "Γ", "conduction_bottom_at": "Γ", "least_direct_gap_eV": 8.91, "band_gap_with_spin_orbit_eV": 8.9}, "structure": {"cell": {"a": 8.654}, "sites": [["Rb", "8c", 0.25, 0.25, 0.25], ["K", "4a", 0, 0, 0], ["Al", "4b", 0.5, 0.5, 0.5], ["F", "24e", 0.2902, 0, 0]], "relaxed_in": "r²SCAN", "starting_structure": "a calculated one from the Materials Project"}, "ground_state": {"method": "r²SCAN", "program": "dft", "energy_above_hull_meV_per_atom": 0, "band_gap_eV": 7.62, "magnetic_order": "none"}, "notes_on_the_results": {"notes": ["The gap with spin–orbit coupling is HSE06's, less the 0.01 eV that the coupling takes from the gap in r²SCAN on this structure."], "on_the_method": {"known_error": "In our tests on 19 halides to which it gave over 6 eV, HSE06 was 2 eV narrower than the measured gap on average."}}, "run_times": {"this_property": ["HSE06 single point with band energies (10 atoms, 3×3×3 k-mesh, bands at 3 k-points): 4 s on 16 vCPUs (AMD EPYC).", "r²SCAN+SOC single point with band energies (10 atoms, 4×4×4 k-mesh, with a search for the band edges over many further k-points): 5 s on 16 vCPUs (AMD EPYC).", "Together these used 2.4 vCPU-minutes.", "Of these, the runs added for a study of the band edges with spin–orbit coupling (methods run: r²SCAN+SOC) used 80 vCPU-seconds.", "A calculation may also rest on runs that weren't added for it."]}}